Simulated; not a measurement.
{"formula": "BaZn2Al6", "space_group": "P4/mmm", "property": "Bader charges", "method": {"name": "r²SCAN, with Bader's analysis of the density", "program": "our DFT code", "known_error": "In our tests on over 100 crystals, our DFT code's and VASP's mean charges of an element differed by 0.01 e in the median, and by about 0.3 e at most, in perchlorates, where our DFT code's match a calculation with all the electrons."}, "notes": ["Sites are numbered by element in the order of the structure's list, and are given only where an element's atoms differ by 0.05 e or more.", "A Bader charge is not an oxidation state: in a salt it's usually smaller, and in an alloy it also counts how the atoms share the space.", "Our own script averages the atoms' charges, and gives any maximum of the density on a bond between two like atoms of a non-metal or metalloid to those atoms.", "Electrons between the atoms, as in an electride, count as an atom's unless the density has a maximum there."], "structure": {"cell": {"a": 4.706, "c": 8.068}, "sites": [["Ba", "1a", 0, 0, 0], ["Zn", "2h", 0.5, 0.5, 0.1591], ["Al", "1b", 0, 0, 0.5], ["Al", "1d", 0.5, 0.5, 0.5], ["Al", "4i", 0, 0.5, 0.3232]], "relaxed_in": "r²SCAN", "starting_structure": "a calculated one from the Alexandria database"}, "values": {"mean_charges_e": {"Ba": 1.16, "Zn": -0.72, "Al": 0.05}, "charges_of_unlike_sites_e": {"Al1": -0.32, "Al2": 0.1, "Al3": 0.12}, "mean_basin_volumes_Å3": {"Ba": 26.8, "Zn": 22.3, "Al": 17.9}}, "ground_state": {"method": "r²SCAN", "program": "our DFT code", "energy_above_hull_meV_per_atom": 65, "magnetic_order": "none"}, "run_times": {"this_property": ["Our DFT code, r²SCAN single point with Bader charges (9 atoms, 486 k-points): 21 s on 4 vCPUs (AMD EPYC)."]}}